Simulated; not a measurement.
{"formula": "Sr2ZnSnO5", "space_group": "Cmc2_1", "property": "relaxed structure and formation energy", "method": {"name": "r²SCAN", "program": "dft", "known_error": "On oxides and halides in our tests, it missed measured formation enthalpies by 0.07 eV per atom and volumes by 1% on average. Its competing phases and elements may have used any of our builds. Put on one zero, their energies agreed within 0.13 meV per atom in nine of ten, but about one magnetic run in fifty ended in another state."}, "notes": ["The values with spin–orbit coupling rest on a further run, with no atom moved. All the others leave it out.", "The hull is built from a list of measured and predicted phases of these elements, in the same method. Most of those were relaxed by a learned potential and then loosely by DFT, which in a few left the potential's cell as it was.", "A label such as Sr1 counts that element's sites, in the structure's order.", "Our list of phases has no other structure of this formula, so none was compared.", "The gap of an oxide of Zn, Cd, In or tetravalent Sn in r²SCAN is often half the real one."], "structure": {"cell": {"a": 3.305, "b": 14.142, "c": 10.568}, "sites": [["Sr", "4a", 0, 0.1007, 0], ["Sr", "4a", 0, 0.1309, 0.3769], ["Zn", "4a", 0, 0.4608, 0.2296], ["Sn", "4a", 0, 0.2143, 0.6637], ["O", "4a", 0, 0.067, 0.6385], ["O", "4a", 0, 0.28, 0.033], ["O", "4a", 0, 0.3055, 0.2901], ["O", "4a", 0, 0.357, 0.6814], ["O", "4a", 0, 0.4971, 0.8982]], "relaxed_in": "r²SCAN", "before_relaxation": {"source": "a calculated one from the Alexandria database", "space_group": "Cmc2_1", "cell": {"a": 3.353, "b": 14.215, "c": 11.003}, "sites": [["Sr", "4a", 0, 0.0902, 0], ["Sr", "4a", 0, 0.1343, 0.3548], ["Zn", "4a", 0, 0.4516, 0.2262], ["Sn", "4a", 0, 0.2157, 0.6399], ["O", "4a", 0, 0.0664, 0.6278], ["O", "4a", 0, 0.2761, 0.0108], ["O", "4a", 0, 0.3027, 0.2625], ["O", "4a", 0, 0.3587, 0.6659], ["O", "4a", 0, 0.4954, 0.8854]]}}, "values": {"formation_energy_eV_per_atom": -2.352, "energy_above_hull_meV_per_atom": 67, "cohesive_energy_eV_per_atom": 4.85, "band_gap_eV": 2.36, "gap_is_direct": true, "least_direct_gap_eV": 2.36, "density_g_per_cm3": 5.91, "volume_Å3_per_atom": 13.72, "magnetic_order": "none", "formation_energy_with_spin_orbit_eV_per_atom": -2.349, "band_gap_with_spin_orbit_eV": 2.36, "least_direct_gap_with_spin_orbit_eV": 2.36, "dimensions_of_bonding": 3, "is_polar": true, "nearest_neighbours_Å": {"Zn–O": 1.88, "Sn–O": 2.03, "Sr–O": 2.46}, "neighbours": {"Sr1": "8 O at 2.46 to 3.07 Å", "Sr2": "8 O at 2.46 to 2.91 Å", "Zn": "5 O (3 at 1.88 to 1.95, 1 at 2.29 and 1 at 2.63 Å) [distorted ZnO₅ trigonal bipyramid]", "Sn": "6 O at 2.03 to 2.16 Å [SnO₆ octahedron, angles 79 to 101°]", "O1": "2 Zn at 1.95 Å, 1 Sn at 2.10 Å and 2 Sr at 2.79 and 2.91 Å", "O2": "2 Sn at 2.16 Å (100° apart) and 3 Sr (1 at 2.56 and 2 at 2.65 Å)", "O3": "2 Sn at 2.14 Å, 1 Zn at 2.29 Å and 3 Sr (1 at 2.63 and 2 at 3.07 Å)", "O4": "1 Sn at 2.03 Å, 4 Sr (2 at 2.60 and 2 at 2.65 Å) and 1 Zn at 2.63 Å", "O5": "1 Zn at 1.88 Å and 4 Sr at 2.46 Å"}, "shortest_distances_of_other_pairs_Å": {"Zn–Sn": 3.06, "Sr–Sn": 3.25, "Sr–Sr": 3.31, "Zn–Zn": 3.31, "Sn–Sn": 3.31, "Sr–Zn": 3.31}, "lowest_mixture_of_other_formulas": [{"formula": "Sr2SnO4", "space_group": "P4_2/ncm", "share_of_atoms": 0.778, "formation_energy_eV_per_atom": -2.642, "structure_is_from": "the Materials Project"}, {"formula": "ZnO", "space_group": "P6_3mc", "share_of_atoms": 0.222, "formation_energy_eV_per_atom": -1.636, "structure_is_from": "the Materials Project"}], "energy_above_that_mixture_meV_per_atom": 67}, "notes_on_the_results": {"notes": ["DFT reaches this structure both by itself and after a learned potential has taken the relaxation's first steps. No distortion of lower symmetry was looked for, except any that an order of spins or orbitals brings, so the crystal may be unstable against one.", "Through its 8 O, Sr1 shares faces with 3 Sr, edges with 3 Sr, 4 Zn and 3 Sn, and corners with 4 Sr and 3 Sn. Through its 8 O, Sr2 shares faces with 3 Sr and 1 Sn, edges with 3 Sr, 2 Zn and 2 Sn, and corners with 4 Sr, 3 Zn and 2 Sn. Through its 5 O, Zn shares edges with 6 Sr and 2 Sn, and corners with 3 Sr, 2 Zn (Zn–O–Zn 116°) and 1 Sn. Through its 6 O, Sn shares a face with 1 Sr, edges with 5 Sr, 2 Zn and 2 Sn, and corners with 5 Sr and 1 Zn.", "The formation energy is relative to fcc Sr (ferromagnetic in r²SCAN, unlike the real metal; the moments lower that metal by about 8 meV per Sr atom), hcp Zn, grey Sn and O₂ molecules.", "No moments survive from a start with parallel spins.", "The band gap is direct, at Γ. The valence bands are as high at the zone-boundary point k = (0, 1, 0), to within 0.01 eV. Here k is in the reciprocal axes of the conventional cell."]}, "run_times": {"relaxation_and_ground_state": ["The learned potential PET-MAD, first guess at the structure, which DFT may not use (18 atoms): 16 s on 4 vCPUs (AMD EPYC).", "r²SCAN single point, 4 runs (18 atoms): from 16 s (24 k-points) to 46 s (81 k-points, spin-polarised) on 4 vCPUs (AMD EPYC), summing to 2.4 min.", "r²SCAN relaxation (18 atoms, 81 k-points, 7 steps): 18 s on 16 vCPUs (AMD EPYC).", "r²SCAN relaxation (18 atoms, 24 k-points, 7 steps): 26 s on 4 vCPUs (AMD EPYC).", "r²SCAN single point with band energies (18 atoms, 81 k-points, bands at 70 k-points): 15 s on 16 vCPUs (AMD EPYC).", "r²SCAN single point with band energies (18 atoms, 81 k-points, bands at 8 k-points): 34 s on 4 vCPUs (AMD EPYC).", "r²SCAN+SOC single point with band energies (18 atoms, 24 k-points, bands at 9 k-points): 19 s on 16 vCPUs (AMD EPYC).", "Together these used 29 vCPU-minutes."]}}